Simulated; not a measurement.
{"about": "The threshold displacement energy is the least kinetic energy that one atom of a crystal has to be given for a defect to be left behind. It decides which ions and electrons damage the crystal in plasma etching, ion implantation and electron microscopy, and it depends strongly on the direction of the kick.", "case": "Hf, bonded to 7 O, in HfO2 (monoclinic baddeleyite structure), kicked in one direction (random direction 5, along [−1 0.71 −0.52], 22° from pointing at a bonded neighbour)", "series": ["Displacing Hf, bonded to 7 O, in HfO2 (monoclinic baddeleyite structure), as the kick's direction (indexed in axes of about 5.1, 5.2 and 5.3 Å, with β = 99°) changes", "Displacing an atom A, bonded to 7 X, in crystals AX2 of the monoclinic baddeleyite structure, with the kick's direction fixed (random direction 5, along [−1 0.71 −0.52], 22° from pointing at a bonded neighbour), as the crystal changes"], "method": "Born–Oppenheimer molecular dynamics in r²SCAN, in VASP (plane waves to 400 eV, the PAW files Hf_pv, O_GW_new, the Γ point alone, no spin, and Gaussian smearing of 0.1 eV), in a cell of 192 atoms at the lattice constants of r²SCAN. One atom of the relaxed crystal is given the kick, and our own velocity Verlet integrator moves the atoms on VASP's forces. Friction on the half of the atoms that lie farthest from the kick stands in for the rest of the crystal. A trajectory ends once every atom is back on a site of its own element, though not necessarily its first one, or once the damage has stopped changing. What is left is then relaxed, and counts as damage if an atom is still out of place and the cell lies over 0.5 eV above the perfect one. The kick is raised in strides of 20%, or more while no atom gets far, and the first stride that leaves damage is halved. Where an atom first went over 1.8 bonds and came back, at under two thirds of the threshold, the kicks 9.5% on either side are tried too.", "limits": "The nuclei are classical and start at rest, with no thermal or zero-point motion, which would blur the threshold. The electrons stay in their lowest state without spin, so excited states and doping play no part. The cell as a whole is neutral, though a vacancy and an interstitial in it can take opposite charges. Damage counts as lasting if it's still there at the end, however small the barrier to its healing, so much of it may not survive at room temperature. A stronger kick doesn't always leave more damage, and a narrow window of damage can be missed between the kicks that were tried, or below them.", "tests_of_the_method": "The cell's size, the friction and the rules for ending a trajectory were tested without DFT, on 180 thresholds in eight classical models of Si, diamond, SiC, GaN, CdTe, quartz and MgO, against longer runs in cells of about 4,000 atoms with no friction, and with the damage relaxed in both. Of the thresholds for any damage, 60% were the same and 86% within 20%, but 8% differed by over a factor of 1.5, and those for a vacancy and an interstitial did about as well. In the same models a search in steps of 9.5% found a lower window of damage in a tenth of the cases, a median 30% lower. The PAW files' errors at short range are from two free atoms' energy in r²SCAN, in VASP at 400 eV, less that with all electrons, in PySCF. Of 24 relaxed vacancy–interstitial pairs that were drawn at random (in Al2O3, AlN, GaAs, Ge, MgO, Si3N4, SiC, SiGe, SiO2), and run for 0.5 ps at about 250 K, 24 lasted. ", "lab_check": "In oxides this method missed its check against measurements. It sets r²SCAN's least threshold for a vacancy and an interstitial, over 10 to 16 directions, against one study's least threshold for each atom, as measured by irradiation with electrons: Al in Al2O3, 16.4 against 18 eV (−9%, Radiation Effects 74, 181 (1983)); O in Al2O3, 21.6 against 76 eV (−72%, Radiation Effects 74, 181 (1983)); O in MgO, 19.7 against 49 eV (−60%, J. Chem. Phys. 90, 807 (1989)). Other measurements for O in Al2O3 run from 40 to 90 eV. The median error is 60%, against a pass mark of 25%. Of the 3 pairs whose measured values differ by a factor of 1.5 or more, 3 are in the right order, against a mark of 80%, and the error in their log ratios is 81% of those ratios' size, against a mark of 50%. That is 3 of the 6 atoms that were planned, and the rest were left out for their cost and their little use in chips. Our damage may be among any element and has to last only a picosecond or less, whereas a measurement is put down to one element, and sees only defects that last far longer. The cause of the miss isn't known. These lowest pairs were each run for 0.5 ps at about 280 K and at 890 K. That of O in Al2O3 healed in one of its two runs, but the next lowest, at 23.7 eV, lasted, as did the other two.", "crystal_in_r²SCAN": {"name": "HfO2 (monoclinic baddeleyite structure)", "axes_in_which_directions_are_indexed_Å": {"a": [5.091, 0.0, -0.01], "b": [0.0, 5.159, 0.0], "c": [-0.857, 0.0, 5.198]}, "volume_per_atom_Å³": 11.37, "masses_Da": {"Hf": 178.49, "O": 16.0}, "shortest_distance_between_the_supercell's_images_Å": 13.4, "the_struck_atom's_bonds_Å": {"O": [2.03, 2.04, 2.13, 2.13, 2.15, 2.23, 2.24]}, "the_struck_atom's_Bader_charge": 2.63, "mean_Bader_charges": {"Hf": 2.63, "O": -1.32}}, "direction": {"name": "random direction 5, along [−1 0.71 −0.52], 22° from pointing at a bonded neighbour", "unit_vector": [-0.713, 0.563, -0.417], "atoms_near_its_line": [{"element": "O", "ahead_Å": 0.31, "aside_Å": 2.01}, {"element": "O", "ahead_Å": 1.34, "aside_Å": 1.69}, {"element": "O", "ahead_Å": 2.07, "aside_Å": 0.84}, {"element": "Hf", "ahead_Å": 3.21, "aside_Å": 1.19}, {"element": "O", "ahead_Å": 3.94, "aside_Å": 1.63}, {"element": "O", "ahead_Å": 4.88, "aside_Å": 0.77}]}, "threshold_displacement_energy_in_r²SCAN": {"for_any_lasting_damage": {"eV": 31.1, "between_eV": [29.7, 32.6]}, "for_a_vacancy_and_an_interstitial": {"eV": 31.1, "between_eV": [29.7, 32.6]}, "about": "Each is the middle of the two kicks that it lies between. The second needs an empty site: one that is left over when as many sites as possible are each given an atom of their own, within 0.8 of their shortest bond, or 0.65 for an atom of another element that has a nearer site. The second is usually sought up to three times the first, or 153 eV. The first also counts switched bonds and swapped atoms, if they cost over 0.5 eV. Either counts damage among any of the crystal's elements, and not only the struck one."}, "kicks_tried_in_r²SCAN": [{"kick_eV": 11.9, "outcome": "no damage: the crystal healed", "farthest_move_of_the_struck_atom_Å": 1.28, "most_kinetic_energy_of_another_atom_eV": 1.5, "fs": 197, "steps": 55, "drift_in_energy_as_percent_of_the_kick": 2.0}, {"kick_eV": 17.2, "outcome": "no damage: the crystal healed", "farthest_move_of_the_struck_atom_Å": 1.68, "most_kinetic_energy_of_another_atom_eV": 2.2, "fs": 258, "steps": 73, "drift_in_energy_as_percent_of_the_kick": 1.4}, {"kick_eV": 20.6, "outcome": "no damage: the crystal healed", "farthest_move_of_the_struck_atom_Å": 1.96, "most_kinetic_energy_of_another_atom_eV": 2.8, "fs": 294, "steps": 86, "drift_in_energy_as_percent_of_the_kick": 1.7}, {"kick_eV": 24.8, "outcome": "no damage: the crystal healed", "farthest_move_of_the_struck_atom_Å": 2.24, "most_kinetic_energy_of_another_atom_eV": 3.6, "fs": 320, "steps": 97, "drift_in_energy_as_percent_of_the_kick": 1.3}, {"kick_eV": 29.7, "outcome": "no damage: the crystal healed", "farthest_move_of_the_struck_atom_Å": 2.54, "most_kinetic_energy_of_another_atom_eV": 4.6, "fs": 399, "steps": 121, "drift_in_energy_as_percent_of_the_kick": 1.1}, {"kick_eV": 32.6, "outcome": "damage (empty sites: 1 O; atoms between sites or sharing one: 1 O)", "farthest_move_of_the_struck_atom_Å": 2.7, "most_kinetic_energy_of_another_atom_eV": 5.2, "stored_energy_eV": 4.94, "fs": 922, "steps": 260, "drift_in_energy_as_percent_of_the_kick": 0.8}, {"kick_eV": 35.7, "outcome": "damage (empty sites: 1 O; atoms between sites or sharing one: 1 O)", "farthest_move_of_the_struck_atom_Å": 2.85, "most_kinetic_energy_of_another_atom_eV": 6.0, "stored_energy_eV": 4.94, "fs": 913, "steps": 260, "drift_in_energy_as_percent_of_the_kick": 2.6}], "course_of_the_weakest_damaging_kick_in_r²SCAN": {"kick_eV": 32.6, "columns": ["fs", "the struck atom's distance from its site, Å", "its kinetic energy, eV", "the cell's potential energy, eV"], "rows": [[8.68, 0.51, 29.26, 3.14], [12.51, 0.72, 25.43, 5.98], [18.47, 1.01, 18.95, 8.69], [28.38, 1.41, 12.61, 14.24], [41.76, 1.84, 7.43, 16.89], [62.6, 2.28, 3.39, 17.93], [92.64, 2.59, 1.24, 21.65], [139.06, 2.68, 0.26, 23.8], [205.8, 2.41, 0.16, 22.14], [310.79, 1.82, 1.01, 18.0], [464.54, 0.5, 1.41, 13.35], [697.03, 0.38, 0.02, 11.38]], "highest_potential_energy": {"eV": 24.02, "as_percent_of_the_kick": 74, "fs": 125.0, "the_struck_atom's_distance_from_its_site_Å": 2.7}, "most_kinetic_energy_of_another_atom": {"element": "Hf", "eV": 5.24, "fs": 56.9}, "closest_approaches_Å": {"Hf–Hf": 2.14, "Hf–O": 1.68, "O–O": 1.99}, "error_of_the_PAW_files_for_two_free_atoms_that_close_as_percent_of_the_kick": {"Hf–Hf": -0.3, "Hf–O": 0.0}}, "what_it_leaves_in_r²SCAN": {"kick_eV": 32.6, "the_struck_atom_ends": "on its own site, 0.2 Å from its start", "empty_sites": [{"element": "O", "from_the_struck_atom's_site_Å": 2.03}], "atoms_out_of_place": 1, "those_atoms": [{"atom": "another O (number 190)", "moved_Å": 1.87, "nearest_site": "O", "from_that_site_Å": 1.47, "from_the_nearest_empty_site_or_its_periodic_image_Å": 5.17, "neighbours_Å": [["Hf", 2.08], ["Hf", 2.08], ["Hf", 2.13]]}], "atoms_that_took_a_like_atom's_site": 2, "stored_energy_eV": 4.94, "stored_as_percent_of_the_kick": 15}, "energies_by_method": {"about": "Single points in VASP, without spin, on the r²SCAN structures from the kick of 32.6 eV, each less the perfect cell's energy in the same method. They show how far the methods agree on the energies behind the threshold, and aren't thresholds themselves.", "potential_energy_of_its_highest_frame": {"r²SCAN": {"eV": 24.02}, "PBEsol": {"eV": 22.7, "percent_over_r²SCAN": -5.5}, "RPBE": {"eV": 23.31, "percent_over_r²SCAN": -2.9}, "HSE06": {"eV": 24.32, "percent_over_r²SCAN": 1.2}, "with_other_settings": {"r²SCAN on four k-points": {"eV": 24.02, "percent_over_r²SCAN": 0.0}, "r²SCAN at 900 eV, with the PAW files Hf_sv_GW, O_h_GW": {"eV": 24.68, "percent_over_r²SCAN": 2.7}}, "the_methods_agree_on_its_sign": true}, "energy_stored_in_the_relaxed_damage": {"r²SCAN": {"eV": 4.94}, "PBEsol": {"eV": 4.76, "percent_over_r²SCAN": -3.6}, "RPBE": {"eV": 4.81, "percent_over_r²SCAN": -2.5}, "HSE06": {"eV": 4.98, "percent_over_r²SCAN": 0.9}, "with_other_settings": {"r²SCAN on four k-points": {"eV": 4.94, "percent_over_r²SCAN": 0.0}, "r²SCAN at 900 eV, with the PAW files Hf_sv_GW, O_h_GW": {"eV": 5.07, "percent_over_r²SCAN": 2.8}}, "the_methods_agree_on_its_sign": true}, "spin": "In r²SCAN, a start from parallel moments on the atoms around the damage finds no lower state with spin."}, "projectiles_from_r²SCAN's_threshold_for_any_damage": {"about": "The least energy with which each could hand a free atom of this element 31.1 eV, in one head-on collision. These aren't a real ion's thresholds: it loses energy on its way in and pushes on several atoms at once, but in a compound can hand on more by way of another element's atom.", "ions_eV": {"H": 1390.0, "He": 362.0, "B": 144.0, "F": 89.4, "Ar": 52.0, "As": 37.3, "Xe": 31.8}, "electron_keV": 1180.0}, "structures": {"about": "Lengths are in Å, positions are Cartesian, and atoms are counted from 0.", "primitive_cell": {"symbols": ["Hf", "Hf", "Hf", "Hf", "O", "O", "O", "O", "O", "O", "O", "O"], "cell": [[5.0915, 0.0, -0.0104], [0.0, 5.1587, 0.0], [-0.8572, 0.0, 5.1976]], "positions": [[0.4599, 0.216, 4.1151], [3.7744, 4.9427, 1.0721], [3.3457, 2.7954, 3.6709], [0.8885, 2.3634, 1.5163], [0.2476, 3.8289, 0.1092], [3.9866, 1.3299, 5.078], [4.4152, 1.2495, 2.4792], [-0.181, 3.9092, 2.708], [2.0543, 0.856, 0.8077], [2.1799, 4.3027, 4.3795], [2.6085, 3.4354, 1.7807], [1.6257, 1.7234, 3.4065]]}, "struck_atom_of_the_primitive_cell": 0, "supercell_in_primitive_vectors": [[2, 0, 2], [1, -1, -2], [2, 2, 0]], "struck_atom_of_the_supercell": {"number": 0, "starts_at": [0.461, 0.216, 4.115]}, "supercell_after_the_kick_of_32.6_eV": {"symbols": ["Hf", "Hf", "Hf", "Hf", "O", "O", "O", "O", "O", "O", "O", "O", "Hf", "Hf", "Hf", "Hf", "O", "O", "O", "O", "O", "O", "O", "O", "Hf", "Hf", "Hf", "Hf", "O", "O", "O", "O", "O", "O", "O", "O", "Hf", "Hf", "Hf", "Hf", "O", "O", "O", "O", "O", "O", "O", "O", "Hf", "Hf", "Hf", "Hf", "O", "O", "O", "O", "O", "O", "O", "O", "Hf", "Hf", "Hf", "Hf", "O", "O", "O", "O", "O", "O", "O", "O", "Hf", "Hf", "Hf", "Hf", "O", "O", "O", "O", "O", "O", "O", "O", "Hf", "Hf", "Hf", "Hf", "O", "O", "O", "O", "O", "O", "O", "O", "Hf", "Hf", "Hf", "Hf", "O", "O", "O", "O", "O", "O", "O", "O", "Hf", "Hf", "Hf", "Hf", "O", "O", "O", "O", "O", "O", "O", "O", "Hf", "Hf", "Hf", "Hf", "O", "O", "O", "O", "O", "O", "O", "O", "Hf", "Hf", "Hf", "Hf", "O", "O", "O", "O", "O", "O", "O", "O", "Hf", "Hf", "Hf", "Hf", "O", "O", "O", "O", "O", "O", "O", "O", "Hf", "Hf", "Hf", "Hf", "O", "O", "O", "O", "O", "O", "O", "O", "Hf", "Hf", "Hf", "Hf", "O", "O", "O", "O", "O", "O", "O", "O", "Hf", "Hf", "Hf", "Hf", "O", "O", "O", "O", "O", "O", "O", "O"], "cell": [[8.4685, 0.0, 10.3744], [6.806, -5.1587, -10.4056], [10.183, 10.3175, -0.0208]], "positions": [[0.32, 0.08, 4.21], [3.75, 4.93, 1.07], [3.56, 2.9, 3.71], [0.81, 2.49, 1.39], [0.22, 3.87, 0.07], [4.0, 1.39, 5.07], [4.4, 1.3, 2.51], [-0.07, 3.89, 2.7], [2.05, 0.93, 0.89], [2.14, 4.14, 4.43], [2.58, 3.37, 1.92], [-0.32, 1.26, 2.61], [6.42, 0.21, -1.07], [9.74, 4.96, -4.15], [9.29, 2.8, -1.55], [6.84, 2.35, -3.7], [6.2, 3.83, -5.08], [9.9, 1.32, -0.16], [10.36, 1.25, -2.75], [5.77, 3.9, -2.49], [8.03, 0.87, -4.43], [8.12, 4.31, -0.84], [8.56, 3.44, -3.44], [7.59, 1.7, -1.81], [5.57, 0.21, 4.11], [8.86, 4.94, 1.06], [8.5, 2.74, 3.67], [6.03, 2.34, 1.49], [5.32, 3.81, 0.11], [9.08, 1.32, 5.09], [9.53, 1.21, 2.45], [4.97, 3.94, 2.71], [7.17, 0.85, 0.8], [7.3, 4.28, 4.37], [7.73, 3.41, 1.75], [6.72, 1.73, 3.4], [4.71, 0.17, 9.28], [8.03, 4.92, 6.26], [7.54, 2.83, 8.87], [5.14, 2.36, 6.72], [4.54, 3.87, 5.3], [8.2, 1.34, 10.26], [8.65, 1.27, 7.67], [4.04, 3.9, 7.87], [6.27, 0.85, 6.01], [6.41, 4.38, 9.54], [6.84, 3.44, 6.97], [5.83, 1.74, 8.62], [5.61, 5.41, 4.12], [8.87, 10.08, 1.06], [8.41, 7.92, 3.64], [5.96, 7.51, 1.48], [5.33, 8.95, 0.07], [9.07, 6.49, 5.07], [9.5, 6.39, 2.46], [4.93, 9.05, 2.68], [7.11, 5.98, 0.81], [7.29, 9.47, 4.36], [7.72, 8.54, 1.73], [6.71, 6.9, 3.38], [11.49, 0.23, -1.13], [14.77, 4.98, -4.12], [14.38, 2.8, -1.53], [11.93, 2.37, -3.71], [11.31, 3.83, -5.12], [15.01, 1.33, -0.13], [15.44, 1.25, -2.73], [10.86, 3.93, -2.52], [13.13, 0.87, -4.41], [13.24, 4.33, -0.84], [13.64, 3.45, -3.44], [12.64, 1.76, -1.81], [10.98, 0.06, 4.01], [13.96, 4.94, 1.07], [13.52, 2.79, 3.65], [11.05, 2.39, 1.5], [10.43, 3.83, 0.08], [14.17, 1.32, 5.06], [14.66, 1.31, 2.47], [9.99, 3.92, 2.68], [12.17, 0.88, 0.76], [12.41, 4.39, 4.33], [12.81, 3.41, 1.74], [11.71, 1.91, 3.45], [9.78, 0.22, 9.31], [13.1, 4.94, 6.25], [12.67, 2.77, 8.85], [10.23, 2.31, 6.65], [9.61, 3.83, 5.28], [13.32, 1.31, 10.27], [13.75, 1.23, 7.68], [9.15, 3.91, 7.87], [11.48, 0.87, 5.9], [11.44, 4.22, 9.61], [11.94, 3.44, 6.96], [10.99, 1.65, 8.55], [11.51, 5.38, -1.11], [14.81, 10.03, -4.06], [14.37, 7.97, -1.44], [12.0, 7.6, -3.72], [11.23, 8.99, -5.11], [15.05, 6.47, -0.09], [15.43, 6.43, -2.71], [10.85, 9.1, -2.49], [13.11, 6.06, -4.42], [13.16, 9.43, -0.68], [13.54, 8.79, -3.1], [12.68, 6.87, -1.79], [10.65, 5.37, 4.09], [13.93, 10.12, 1.1], [13.52, 7.97, 3.65], [11.07, 7.51, 1.5], [10.43, 8.99, 0.11], [14.18, 6.51, 5.07], [14.58, 6.44, 2.48], [9.95, 9.03, 2.69], [12.22, 6.0, 0.82], [12.37, 9.61, 4.25], [12.78, 8.58, 1.78], [11.77, 6.95, 3.43], [9.75, 5.38, 9.29], [13.09, 10.14, 6.22], [12.66, 7.95, 8.83], [10.2, 7.5, 6.71], [9.57, 8.98, 5.3], [13.27, 6.45, 10.24], [13.73, 6.41, 7.65], [9.14, 9.07, 7.89], [11.38, 6.02, 5.99], [11.48, 9.41, 9.56], [11.89, 8.67, 6.92], [10.96, 6.85, 8.56], [15.72, 0.22, 4.08], [19.05, 4.93, 1.03], [18.63, 2.79, 3.64], [16.16, 2.36, 1.48], [15.53, 3.83, 0.09], [19.28, 1.32, 5.04], [19.69, 1.24, 2.43], [15.11, 3.93, 2.68], [17.34, 0.85, 0.77], [17.45, 4.29, 4.35], [17.88, 3.45, 1.76], [16.96, 1.67, 3.37], [16.59, 5.37, -1.11], [19.89, 10.1, -4.16], [19.47, 7.94, -1.57], [17.0, 7.53, -3.72], [16.35, 9.03, -5.12], [20.14, 6.46, -0.19], [20.55, 6.4, -2.78], [15.97, 9.03, -2.48], [18.28, 6.21, -4.64], [18.28, 9.39, -0.81], [18.69, 8.65, -3.41], [17.81, 6.78, -1.92], [15.74, 5.38, 4.1], [19.09, 10.08, 1.05], [18.65, 7.97, 3.65], [16.18, 7.53, 1.51], [15.51, 9.0, 0.12], [19.28, 6.48, 5.01], [19.7, 6.39, 2.42], [15.09, 9.09, 2.7], [17.38, 6.07, 0.74], [17.42, 9.44, 4.35], [17.88, 8.62, 1.78], [16.92, 6.87, 3.38], [14.88, 5.36, 9.27], [18.22, 10.12, 6.23], [17.78, 7.94, 8.81], [15.31, 7.53, 6.68], [14.61, 9.02, 5.28], [18.4, 6.49, 10.23], [18.87, 6.45, 7.61], [14.22, 9.05, 7.86], [16.48, 6.01, 5.99], [16.64, 9.47, 9.53], [17.02, 8.6, 6.94], [16.03, 6.89, 8.58], [20.84, 5.38, 4.04], [23.98, 10.11, 1.15], [23.61, 8.07, 3.59], [21.31, 7.46, 1.39], [20.64, 8.98, 0.05], [24.33, 6.48, 5.08], [23.23, 8.19, 1.41], [20.25, 8.99, 2.64], [22.36, 5.83, 0.76], [22.25, 8.83, 4.91], [22.95, 9.96, 3.01], [22.06, 6.8, 3.25]]}}, "run_times": ["r²SCAN relaxation of the crystal's own cell in VASP (12 atoms): 1,256 s on 16 vCPUs (AMD EPYC).", "r²SCAN relaxation in VASP (192 atoms): 913 s on 32 vCPUs (AMD EPYC).", "a leg of a r²SCAN trajectory in VASP, 15 runs (192 atoms): 611 to 7,366 s each on 32 vCPUs (AMD EPYC, Intel Xeon).", "r²SCAN relaxation after a trajectory, in VASP, 2 runs (192 atoms): 1,070 to 1,195 s each on 32 vCPUs (AMD EPYC).", "single points in VASP (r²SCAN, PBEsol, RPBE), 3 runs (192 atoms): 374 to 400 s each on 32 vCPUs (AMD EPYC, Intel Xeon).", "single point in VASP (r²SCAN), 7 runs (192 atoms): 485 to 1,560 s each on 32 vCPUs (AMD EPYC, Intel Xeon).", "single points in VASP (r²SCAN, HSE06), 3 runs (192 atoms): 2,236 to 2,781 s each on 32 vCPUs (AMD EPYC, Intel Xeon).", "r²SCAN single point in VASP, with Bader's charges by critic2 (192 atoms): 284 s on 32 vCPUs (AMD EPYC)."]}